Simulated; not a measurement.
{"formula": "CsUP3O11", "space_group": "P2_1/c", "property": "orbital make-up of the electronic states", "method": {"name": "r²SCAN, with Löwdin's projections of the states", "program": "our DFT code", "known_error": "In our tests on 61 crystals, our DFT code and VASP agreed within 0.05 eV on a centre and 1 point on a share nine times in ten, but another choice of orbitals often changes a share by 10 to 60% of itself, and typically moves a centre by 0.1 eV, or by 0.3 for an early metal's d and 0.7 for a metal's p."}, "notes": ["Our DFT code projects the states on free atoms' orbitals, made orthogonal by Löwdin's method, and our own script averages over energy, so counts and shares are approximate.", "A shell's centre is the mean energy of the middle 80% of its filled states, over all its element's atoms, and its marks are the means around their 10% and 90% points. Its count includes its share of the bonds, so a formally empty shell has one too.", "What a shell has below the lowest energy that is counted, as in the 2s bands of N, O and F, is left out, so its count can be short.", "Energies are from the valence-band top, and states are counted down to −12 eV, or −17 for Cs 5p. A shell may have gaps between its marks, so its centre is a mean and needn't be a level. Weight in a distant band can pull a mark far out, and the centre too.", "In reality the 5f states of U are much changed by spin–orbit coupling and by correlation, which are left out, so their figures are only a rough guide.", "The shares of the highest filled and the lowest empty state are means over any states that are degenerate with them. Those within 0.3 eV can differ, since a flatter band nearby can outweigh that state.", "The rest of the states lies in shells that aren't named, such as most elements' outer s, or in no orbital, as between the atoms. Most metals' empty p shells aren't projected on, so their neighbours' counts and shares take in part of that weight.", "The empty d shell of Cs isn't projected on, so the other atoms' shares take in part of that weight.", "The d shell of U is wide enough to take in part of the neighbours' states, so its weight in the filled states can be too high.", "These states are calculated without spin–orbit coupling, which would split Cs 5p.", "The remaining notes are on the crystal's structure and ground state.", "Where empty 5f levels set the gap, that in r²SCAN can be far narrower than a hybrid functional's, and we haven't tested it against measurement.", "With spin–orbit coupling a gap in r²SCAN is usually too narrow, so it needn't be nearer the real one than the gap without."], "caution": "The crystal's structure or ground state is in some doubt; see the notes after the results.", "structure": {"cell": {"a": 7.078, "b": 10.96, "c": 13.5, "beta": 106.06}, "sites": [["Cs", "4e", 0.1617, 0.0073, 0.3892], ["U", "4e", 0.3392, 0.7293, 0.6748], ["P", "4e", 0.1778, 0.6282, 0.3925], ["P", "4e", 0.2136, 0.1386, 0.9037], ["P", "4e", 0.2163, 0.1989, 0.1138], ["O", "4e", 0.0071, 0.1796, 0.8568], ["O", "4e", 0.0557, 0.1146, 0.1469], ["O", "4e", 0.134, 0.1815, 0.5737], ["O", "4e", 0.2404, 0.719, 0.3259], ["O", "4e", 0.2434, 0.0039, 0.8641], ["O", "4e", 0.2411, 0.6474, 0.5059], ["O", "4e", 0.2566, 0.115, 0.0238], ["O", "4e", 0.2783, 0.6232, 0.1191], ["O", "4e", 0.3715, 0.2179, 0.8851], ["O", "4e", 0.3955, 0.1879, 0.2024], ["O", "4e", 0.3944, 0.5832, 0.7308]], "relaxed_in": "r²SCAN", "starting_structure": "a measured one from the Crystallography Open Database"}, "values": {"filled_shells": {"Cs 5p": {"electrons_per_atom": 6.0, "centre_eV": -5.6, "lower_mark_eV": -5.9, "upper_mark_eV": -4.7}, "U 6d": {"electrons_per_atom": 1.7, "centre_eV": -3.38, "lower_mark_eV": -6.0, "upper_mark_eV": -2.0}, "U 5f": {"electrons_per_atom": 2.6, "centre_eV": -1.47, "lower_mark_eV": -3.9, "upper_mark_eV": -0.2}, "P 3p": {"electrons_per_atom": 1.1, "centre_eV": -5.66, "lower_mark_eV": -9.9, "upper_mark_eV": -1.8}, "O 2p": {"electrons_per_atom": 4.8, "centre_eV": -2.73, "lower_mark_eV": -6.9, "upper_mark_eV": -0.6}}, "shares_within_0.3_eV_of_the_valence_band_top_percent": {"O 2p": 83, "U 5f": 12, "P 3p": 1, "the rest": 4}, "shares_within_0.3_eV_of_the_conduction_band_bottom_percent": {"U 5f": 94, "O 2p": 4, "U 6d": 1, "the rest": 1}, "shares_of_the_highest_filled_state_percent": {"O 2p": 78, "U 5f": 16, "P 3p": 1, "the rest": 6}, "shares_of_the_lowest_empty_state_percent": {"U 5f": 97, "O 2p": 1, "the rest": 1}}, "ground_state": {"method": "r²SCAN", "program": "our DFT code", "energy_above_hull_meV_per_atom": 0, "magnetic_order": "none"}, "notes_on_the_results": {"notes": ["The highest energy at which Cs 5p holds most of the states is −5.41 eV, with no empty range between that and the next filled states.", "The remaining notes are on the crystal's structure and ground state.", "The ground state's band edges weren't searched for again with spin–orbit coupling, so its gap with that may be too wide."]}, "run_times": {"this_property": ["Our DFT code, r²SCAN single point with density of states (64 atoms, 36 k-points, 200-point k-mesh for the density of states): 9.7 min on 16 vCPUs (Intel Xeon)."]}}